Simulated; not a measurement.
{"formula": "C12H4Cl8CrN2", "space_group": "C2/c", "property": "spin–orbit splittings at the band edges", "method": {"name": "r²SCAN with spin–orbit coupling", "program": "dft", "known_error": "In our tests on 11 semiconductors with no atom heavier than tellurium, r²SCAN's split-off energies were typically 5% under the measured ones (in Carrier and Wei, arXiv:cond-mat/0403409), while its gaps are usually too narrow, and its spin splittings have had only one test against measurement (Sakano et al., arXiv:1205.3005)."}, "notes": ["The bands, and so the gap, were made self-consistent with spin–orbit coupling, with no atom moved.", "The crystal has an inversion, which with time reversal keeps every level twofold, so no band's spins are split.", "Coordinates of k are in the reciprocal axes of the conventional cell."], "caution": "The crystal's structure or ground state is in some doubt; see the notes after the results.", "values": {"r²SCAN_gap_without_the_coupling_eV": 1.53, "r²SCAN_gap_with_the_coupling_eV": 1.53, "valence_top_at": "near k = (0.96, 0.04, 0)", "conduction_bottom_at": "Γ", "valence_spin_splitting_meV": 0, "valence_spin_splitting_coefficient_α_eV_Å": 0, "conduction_spin_splitting_meV": 0, "conduction_spin_splitting_coefficient_α_eV_Å": 0}, "structure": {"cell": {"a": 14.111, "b": 8.542, "c": 14.307, "beta": 96.96}, "sites": [["Cr", "4e", 0, 0.1995, 0.25], ["C", "8f", 0.0062, 0.2679, 0.8989], ["C", "8f", 0.0314, 0.4165, 0.8724], ["C", "8f", 0.0322, 0.4555, 0.1273], ["C", "8f", 0.0837, 0.2457, 0.5724], ["C", "8f", 0.1211, 0.4839, 0.0942], ["C", "8f", 0.1475, 0.3686, 0.5677], ["N", "8f", 0.0133, 0.3128, 0.1607], ["H", "8f", 0.0551, 0.1709, 0.8959], ["H", "8f", 0.2172, 0.3505, 0.5453], ["Cl", "8f", 0.1182, 0.0608, 0.5427], ["Cl", "8f", 0.1286, 0.065, 0.2836], ["Cl", "8f", 0.1422, 0.4474, 0.8373], ["Cl", "8f", 0.199, 0.3306, 0.0918]], "relaxed_in": "r²SCAN+rVV10", "starting_structure": "a measured one from the Crystallography Open Database"}, "ground_state": {"method": "r²SCAN+rVV10", "program": "dft", "energy_above_hull_meV_per_atom": 308, "magnetic_order": "none"}, "notes_on_the_results": {"notes": ["Without the coupling, neither edge is a threefold level that lies clear of the other bands, so no split-off energy is given.", "The remaining notes are on the crystal's structure and ground state.", "In our tests on crystals of molecules, so narrow a gap in r²SCAN+rVV10 was typically 25 to 40% narrower than HSE06's."]}, "run_times": {"this_property": ["r²SCAN single point, 2 runs (54 atoms): 13 s (16 k-points) and 36 s (50 k-points) on 16 vCPUs (Intel Xeon).", "r²SCAN single point with band energies, 2 runs (54 atoms, 16 k-points): 35 s (bands at 10 k-points) and 48 s (bands at 41 k-points) on 16 vCPUs (Intel Xeon).", "r²SCAN+SOC single point with band energies (54 atoms, 16 k-points, with a search for the band edges over many further k-points): 2.0 min on 16 vCPUs (Intel Xeon).", "Together these used 67 vCPU-minutes."]}}